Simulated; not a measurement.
{"formula": "SrCu2GeSe4", "space_group": "Ama2", "property": "relaxed structure and formation energy", "method": {"name": "r²SCAN", "program": "dft", "known_error": "On compounds other than oxides and halides in our tests, it missed measured formation enthalpies by 0.06 eV per atom and volumes by 1.6% on average. Its competing phases and elements may have used any of our builds. Put on one zero, their energies agreed within 0.13 meV per atom in nine of ten, but about one magnetic run in fifty ended in another state."}, "notes": ["A learned potential took the relaxation's first steps, and DFT finished it. No distortion of lower symmetry was looked for, except any that an order of spins or orbitals brings, so the crystal may be unstable against one.", "The hull is built from a list of measured and predicted phases of these elements, in the same method. Most of those were relaxed by a learned potential and then loosely by DFT, which in a few left the potential's cell as it was.", "In our tests the cohesive energies of 22 transition metals missed by 0.4 eV per atom on average, and a compound carries its elements' errors in proportion.", "A label such as Se1 counts that element's sites, in the structure's order.", "Our list of phases has no other structure of this formula, so none was compared.", "r²SCAN puts Cu's and Ag's filled d levels too high, so such a compound's gap is typically 0.6 to 1.1 eV too narrow, and can close."], "values": {"formation_energy_eV_per_atom": -0.814, "energy_above_hull_meV_per_atom": 12, "cohesive_energy_eV_per_atom": 3.76, "band_gap_eV": 0.92, "gap_is_direct": false, "least_direct_gap_eV": 1.07, "density_g_per_cm3": 5.24, "volume_Å3_per_atom": 23.9, "magnetic_order": "none", "dimensions_of_bonding": 3, "is_polar": true, "nearest_neighbours_Å": {"Ge–Se": 2.38, "Cu–Se": 2.41, "Sr–Se": 3.19}, "neighbours": {"Sr": "8 Se at 3.19 to 3.33 Å", "Cu": "4 Se (1 at 2.41, 2 at 2.45 and 1 at 2.48 Å) and 1 Cu at 2.58 Å [CuSe₄, with angles of 97 to 129°]", "Ge": "4 Se (1 at 2.38 and 3 at 2.39 Å) [GeSe₄ tetrahedron, angles 103 to 118°]", "Se1": "1 Ge at 2.39 Å, 2 Cu at 2.45 Å and 2 Sr at 3.19 Å", "Se2": "1 Ge at 2.38 Å, 2 Cu at 2.48 Å and 2 Sr at 3.33 Å", "Se3": "1 Ge at 2.39 Å, 2 Cu at 2.41 and 2.45 Å and 2 Sr at 3.21 and 3.32 Å"}, "shortest_distances_of_other_pairs_Å": {"Sr–Cu": 3.4, "Cu–Ge": 3.8}, "lowest_mixture_of_other_formulas": [{"formula": "Cu5Ge2Se7", "space_group": "C2", "share_of_atoms": 0.7, "formation_energy_eV_per_atom": -0.311, "structure_is_by_analogy": true}, {"formula": "SrSe", "space_group": "Fm-3m", "share_of_atoms": 0.217, "formation_energy_eV_per_atom": -2.376, "structure_is_from": "the Materials Project"}, {"formula": "Sr2Ge2Se5", "space_group": "P2_1/c", "share_of_atoms": 0.075, "formation_energy_eV_per_atom": -1.241, "structure_is_from": "the Materials Project"}, {"formula": "Ge", "share_of_atoms": 0.008}], "energy_above_that_mixture_meV_per_atom": 12}, "measured": ["The measured Debye temperature is 240 K, from the low-temperature heat capacity, on a polycrystal (Kuo et al., Journal of Materials Chemistry A, 2019).", "Measured: density 5.279 g/cm³ (orthorhombic, single crystal, from X-ray cell)."], "structure": {"cell": {"a": 10.763, "b": 10.816, "c": 6.57}, "sites": [["Sr", "4a", 0, 0, 0], ["Cu", "8c", 0.1301, 0.2189, 0.4054], ["Ge", "4b", 0.25, 0.3536, 0.903], ["Se", "4b", 0.25, 0.0522, 0.2451], ["Se", "4b", 0.25, 0.3934, 0.2587], ["Se", "8c", 0.0765, 0.2471, 0.7589]], "relaxed_in": "r²SCAN", "before_relaxation": {"source": "a calculated one from the Materials Project", "space_group": "Ama2", "cell": {"a": 10.89, "b": 10.848, "c": 6.62}, "sites": [["Sr", "4a", 0, 0, 0], ["Cu", "8c", 0.1298, 0.2201, 0.3988], ["Ge", "4b", 0.25, 0.3525, 0.8985], ["Se", "4b", 0.25, 0.0526, 0.2373], ["Se", "4b", 0.25, 0.3953, 0.2564], ["Se", "8c", 0.0758, 0.245, 0.7532]]}}, "notes_on_the_results": {"notes": ["Through its 8 Se, Sr shares faces with 2 Cu, edges with 2 Sr, 2 Cu and 2 Ge, and corners with 4 Sr, 6 Cu and 4 Ge. Through its 4 Se, Cu shares a face with 1 Sr, edges with 1 Sr and 1 Cu, and corners with 3 Sr, 2 Cu (Cu–Se–Cu 128°) and 4 Ge. Through its 4 Se, Ge shares edges with 2 Sr, and corners with 4 Sr and 8 Cu.", "The formation energy is relative to fcc Sr (ferromagnetic in r²SCAN, unlike the real metal; the moments lower that metal by about 8 meV per Sr atom), fcc Cu, diamond Ge and trigonal Se.", "The relaxed crystal is itself among the listed phases, one from the Materials Project, and the Materials Project or the COD lists a sample in its space group.", "No moments survive from a start with parallel spins.", "The band gap is indirect, from the zone-boundary point k = (0, 1, 0) to a point near k = (0, 0, 0.65). The least direct gap lies at a point near k = (0, 1, 0.26). Here k is in the reciprocal axes of the conventional cell."]}, "run_times": {"relaxation_and_ground_state": ["r²SCAN single point (16 atoms, 32 k-points, spin-polarised): 9 s on 16 vCPUs (AMD EPYC).", "r²SCAN single point, 2 runs (16 atoms): 47 s (128 k-points) and 1.8 min (108 k-points) on 4 vCPUs.", "r²SCAN relaxation (16 atoms, 48 k-points, 5 steps): 45 s on 4 vCPUs (Intel Xeon 6975P-C).", "r²SCAN single point with band energies (16 atoms, 75 k-points, bands at 81 k-points): 29 s on 16 vCPUs (AMD EPYC).", "r²SCAN single point with band energies, 2 runs (16 atoms, 75 k-points): 56 s (bands at 11 k-points) and 97 s (bands at 28 k-points) on 4 vCPUs (Intel Xeon).", "Together these used 34 vCPU-minutes."]}}